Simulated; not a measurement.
{"property": "XPS core-level shifts at a defect", "host": "rutile GeO₂", "formula": "GeO2", "space_group": "P4_2/mnm", "defect": "N on a site of O next to a vacancy of O", "symbol": "N_O–v_O(+1)", "charge": 1, "series": ["Core-level shifts of N in rutile GeO₂", "Core-level shifts of the host's atoms around a guest on a site of O next to a vacancy of O in rutile GeO₂"], "method": "Every value is calculated by DFT, and not measured, in the plane-wave PAW program VASP 6.6.1. The cell has 144 sites, on a lattice from r²SCAN in our DFT code, with one mean-value k-point, a cutoff of 410 eV, a finer grid for the density than usual and the PAW files Ge_d_GW, N and O. The start is the lowest state of this charge in an earlier search of many sites, shapes and spins, in r²SCAN and HSE06. Its relaxation is in the meta-GGA r²SCAN, as a closed shell. That state's bonds, charges and core levels are used to choose at most three atoms, within 5.5 Å of the defect. On that structure, r²SCAN, the screened hybrid HSE06 and the GGA PBEsol give each one's binding energy as the difference of two total energies (ΔSCF), without and with a whole core hole. Its electron leaves the cell, the valence electrons relax, and the atoms and the other core electrons are held. The hole has no spin, and there is no spin–orbit coupling. Such an energy holds a constant of the PAW file, so only its shift is given, from a reference in the same supercell. Our own code aligns each cell with the perfect one by its far atoms' core levels, and takes out the potential of a charged defect's images, as Kumagai and Oba's point charges (Phys. Rev. B 89, 195205) in the crystal's calculated static permittivity. Bader charges are from critic2, with the smooth valence density summed in the whole density's basins, so they can differ from all-electron ones. The warm-ups start from neutral atoms' density, which in a charged cell draws a harmless warning from VASP's mixer (BRMIX).", "definitions": "A positive shift is to a higher binding energy. It's that between two peaks of one sample, with one Fermi level, in the limit of few defects. A defect that moves the Fermi level also moves all the peaks together, which isn't counted. A charged defect's own potential is counted, with no screening by free carriers or by a nearby defect of the other sign. The initial-state part is from the Kohn–Sham core level in the ground state, and the screening part is the rest, which is negative where the electrons screen the hole better than at the reference. The final state is the one that an SCF with a closed shell reached, and there are no satellites, widths or intensities. Few atoms lie beside a dilute defect, so a shift doesn't show that its peak could be seen. A small v is a vacancy.", "lab_check": "This method missed its lab check, whose mark was a mean miss of 25%. On 36 shifts of a host's atom with one or two known bonds changed, r²SCAN's mean miss was 0.63 eV, or 56% of the measured shifts' mean size (59% in HSE06 and 52% in PBEsol). Of the 34 that were measured at 0.3 eV or more, it gave 33 the right sign and 1 almost no shift, but it gave the smaller shift of Si–H in silicon the wrong sign. All are lines of O, C, Si, Ge or As, so no metal's line was checked, and none was measured at a lone defect in a bulk crystal. They are of the same bond at a surface, at an interface or in a film, where its strain, screening and charge differ. Our shift was too large in 13 of the 14 where our defect was charged (mostly O–H), and too small in 15 of the 22 where it was neutral. On 6 shifts between two forms of a guest, mostly in heavily doped or implanted samples, r²SCAN's mean miss was 2.55 eV (89%), with every sign right. Most of that miss is from two shifts in SiO₂ between forms of opposite charge, which it made about 2.5 times too large.", "known_error": "In our tests in r²SCAN, a cell about twice as large moved 35 shifts at 16 charged defects by a mean 0.02 eV (1.5% of their mean size) and at most 0.08, and 12 shifts at 6 neutral ones by a mean 0.04 eV (6%) and at most 0.15, at a deep defect in silicon. A cutoff of 600 eV with harder PAW files for the light elements moved 20 shifts by a mean 0.01 eV (0.7%). Like atoms' core levels in the perfect cells differ by up to 0.04 eV, and mostly by under 0.01, so a shift of under 0.1 eV means little. Searching 61 defects again, with three times the random moves, found a lower state at 7 of their 183 stable charges (4%).", "lines": [{"line": "N 1s", "atom": "N1", "which": "the defect's own N", "neighbours_in_r²SCAN": "3 Ge at 1.79 to 1.93 Å", "Bader_charge_in_r²SCAN_e": -1.55, "against": "the line of N_O(-1) in the same crystal", "shift_eV": {"r²SCAN": 1.52, "HSE06": 1.55, "PBEsol": 1.44}, "agreement_between_methods": "The three methods agree on the sign. They span 0.11 eV, or 7% of their mean size.", "parts_in_r²SCAN_eV": {"initial_state": 1.62, "screening": -0.1}, "alignment_and_images_included_in_r²SCAN_eV": 0.5, "reference_sites_in_r²SCAN": [{"neighbours": "3 Ge at 1.82 Å", "Bader_charge_e": -1.61}]}, {"line": "Ge 2p", "atom": "Ge2", "which": "the Ge whose bonds the defect changes most, or one of several such, which is on or near a site of its own, 1.8 Å from the nearest part of the defect", "neighbours_in_r²SCAN": "4 O at 1.78 to 1.92 Å and 1 N at 1.79 Å", "Bader_charge_in_r²SCAN_e": 2.41, "against": "the line of Ge in the perfect crystal", "shift_eV": {"r²SCAN": 0.19, "HSE06": 0.22, "PBEsol": 0.22}, "agreement_between_methods": "The three methods agree on the sign. They span 0.03 eV, or 14% of their mean size.", "parts_in_r²SCAN_eV": {"initial_state": 0.36, "screening": -0.17}, "alignment_and_images_included_in_r²SCAN_eV": 0.23, "reference_sites_in_r²SCAN": [{"neighbours": "6 O at 1.88 to 1.91 Å", "Bader_charge_e": 2.58}]}, {"line": "O 1s", "atom": "O19", "which": "of the O at and around the defect, the one with the largest initial-state shift, which is on or near a site of its own, 3.9 Å from the nearest part of the defect", "neighbours_in_r²SCAN": "3 Ge at 1.76 to 1.87 Å", "Bader_charge_in_r²SCAN_e": -1.31, "against": "the line of O in the perfect crystal", "shift_eV": {"r²SCAN": 0.99, "HSE06": 1.01, "PBEsol": 0.94}, "agreement_between_methods": "The three methods agree on the sign. They span 0.07 eV, or 7% of their mean size.", "parts_in_r²SCAN_eV": {"initial_state": 0.8, "screening": 0.19}, "alignment_and_images_included_in_r²SCAN_eV": 0.18, "reference_sites_in_r²SCAN": [{"neighbours": "3 Ge at 1.88 to 1.91 Å", "Bader_charge_e": -1.29}]}], "structure_in_r²SCAN": {"shape": "One N lies on a 3-fold site of O, with 3 Ge at 1.79 to 1.93 Å. A 3-fold site of O is empty, 2.30 Å from the N.", "largest_force_eV_per_Å": 0.03, "triplet_above_the_closed_shell_at_this_structure_and_k_point_eV": 2.35, "nearest_and_most_shifted_atoms": {"columns": "atom, x, y and z (Å from the defect's middle), Bader charge (e), and initial-state shift (eV; Ge 2p, N 1s and O 1s) from its own site in the perfect crystal, or for one of the defect's own atoms from its reference", "rows": ["N1 -0.812 0.812 0.000 -1.55 +1.62", "Ge2 -0.179 0.180 -1.555 +2.41 +0.36", "Ge3 -0.180 0.180 1.555 +2.41 +0.36", "Ge4 -2.174 2.175 0.000 +2.52 +0.11", "Ge5 2.344 -2.344 0.000 +2.50 +0.70", "O6 1.271 -2.951 1.382 -1.27 +0.69", "O7 2.952 -1.271 1.382 -1.27 +0.69", "O8 2.951 -1.271 -1.382 -1.27 +0.69", "O9 1.271 -2.951 -1.382 -1.27 +0.69", "O10 1.333 1.354 1.450 -1.29 +0.30", "O11 -1.354 -1.333 1.450 -1.29 +0.30", "O12 1.333 1.354 -1.450 -1.29 +0.30", "O13 -1.354 -1.333 -1.450 -1.29 +0.30", "O14 -1.384 3.093 -1.458 -1.29 +0.18", "O15 -3.093 1.384 -1.458 -1.29 +0.18", "O16 -3.093 1.385 1.458 -1.29 +0.18", "O17 -0.943 0.943 -2.972 -1.30 +0.54", "O18 -0.943 0.943 2.972 -1.30 +0.54", "O19 3.590 -3.590 0.000 -1.31 +0.80"]}, "references": {"N_O(-1)": "One N lies on a 3-fold site of O, with 3 Ge at 1.82 Å."}, "primitive_cell_Å": ["0.0000 0.0000 2.8701", "4.4116 0.0000 0.0000", "0.0000 4.4116 0.0000"], "supercell_matrix": [[3, 0, 2], [-3, 2, 0], [-3, 0, 2]], "nearest_image_Å": 12.3}, "run_times": ["r²SCAN relaxation in VASP, with core levels and a triplet's single point, 2 runs (143 to 144 atoms): 844 to 1,053 s each on 16 vCPUs (AMD EPYC, Intel Xeon).", "r²SCAN relaxation of the perfect cell in VASP, with core levels (144 atoms): 446 s on 16 vCPUs (AMD EPYC).", "r²SCAN single point in VASP, and its Bader charges in critic2, 3 runs (143 to 144 atoms): 294 to 471 s each on 16 vCPUs (AMD EPYC, Intel Xeon).", "r²SCAN single points without a core hole and with each, in VASP, from a semilocal warm-up, 4 runs (143 to 144 atoms): 334 to 1,378 s each on 16 vCPUs (AMD EPYC, Intel Xeon).", "HSE06 single point without a core hole, in VASP, from a semilocal warm-up, 3 runs (143 to 144 atoms): 1,291 to 1,589 s each on 16 vCPUs (AMD EPYC).", "HSE06 single point with a core hole, in VASP, from a semilocal warm-up, 6 runs (143 to 144 atoms): 765 to 1,452 s each on 16 vCPUs (AMD EPYC, Intel Xeon).", "PBEsol single points without a core hole and with each, in VASP, from a semilocal warm-up, 4 runs (143 to 144 atoms): 226 to 537 s each on 16 vCPUs (AMD EPYC).", "PBEsol single point without a core hole, in VASP, from a semilocal warm-up (144 atoms): 263 s on 16 vCPUs (AMD EPYC)."]}